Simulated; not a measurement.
{"formula": "Ba2MgSi2O7", "space_group": "P-42_1m", "property": "Seebeck coefficient against doping and temperature", "of": {"carriers": "electrons"}, "method": {"name": "Boltzmann equation at a constant relaxation time, on r²SCAN's bands with spin–orbit coupling", "program": "The DFT code and BoltzTraP2 26.3.1", "known_error": "In our only tests with gaps over 1 eV in r²SCAN, on three oxides and TiCoSb, whose gaps reach 2.2 eV, it fell short of all 14 measured coefficients, typically by a third. Our checks add no k-points between the lines that a note describes, so a value can occasionally be off by several times what they show, above all where many bands cross near an edge, as in a supercell."}, "notes": ["Each mass is that of one parabolic band with as many electrons and the same conductivity or Seebeck coefficient.", "The values without an axis are for grains of all orientations side by side.", "While one sign of carrier conducts, the coefficient depends on how the relaxation time changes with energy, and not on its length. The second set of values has scattering in proportion to the density of states, which in doped crystals missed measurements by more, nearly always falling short, and sometimes had the wrong sign.", "The highest power factor is sought among the dopings of 10¹⁷ to 10²¹ per cm³ that give the coefficient the carriers' own sign, and leave the Fermi level within 0.5 eV of the gap.", "Doping only moves the Fermi level in the static crystal's bands, which is crude at 10²¹ per cm³. Phonon drag and polarons are left out, and whether the crystal can be so doped or so heated isn't calculated.", "The remaining notes are on the crystal's structure and ground state.", "The gap in r²SCAN is typically 20 to 30% too narrow, by our tests."], "values": {"net_doping_per_cm3": [1e+18, 1e+19, 1e+20, 1e+21], "seebeck_coefficient_microvolt_per_K": {"300 K": [-401, -210, -67, null], "600 K": [-491, -296, -123, null], "900 K": [-545, -348, -165, null]}, "seebeck_coefficient_with_scattering_by_density_of_states_microvolt_per_K": {"300 K": [-355, -169, null, null], "600 K": [-442, -248, null, null], "900 K": [-493, -297, -117, null]}, "seebeck_coefficient_by_axis_microvolt_per_K": {"a": {"300 K": [-401, -211, -68, null], "600 K": [-493, -297, -124, null], "900 K": [-547, -351, -168, null]}, "c": {"300 K": [-400, -209, -65, null], "600 K": [-488, -293, -119, null], "900 K": [-540, -343, -158, null]}}, "conductivity_over_relaxation_time_1e18_per_ohm_m_s": {"300 K": [0.057, 0.56, 5.3, null], "600 K": [0.055, 0.54, 5.2, null], "900 K": [0.052, 0.52, 5.0, null]}, "conductivity_over_relaxation_time_by_axis_1e18_per_ohm_m_s": {"a": {"300 K": [0.061, 0.6, 5.7, null], "600 K": [0.059, 0.58, 5.6, null], "900 K": [0.057, 0.56, 5.5, null]}, "c": {"300 K": [0.049, 0.49, 4.5, null], "600 K": [0.047, 0.46, 4.4, null], "900 K": [0.044, 0.44, 4.1, null]}}, "fermi_level_above_the_conduction_band_bottom_eV": {"300 K": [-0.05, 0.01, 0.15, null], "600 K": [-0.17, -0.04, 0.14, null], "900 K": [-0.3, -0.11, 0.11, null]}, "conductivity_mass_in_electron_masses": {"300 K": [0.5, 0.5, 0.53, null], "600 K": [0.52, 0.52, 0.54, null], "900 K": [0.54, 0.54, 0.56, null]}, "seebeck_mass_in_electron_masses": {"300 K": [0.49, 0.49, 0.5, null], "600 K": [0.49, 0.49, 0.5, null], "900 K": [0.5, 0.5, 0.51, null]}, "highest_power_factor_over_relaxation_time_1e10_W_per_m_K2_s": {"300 K": 2.9, "600 K": 7.9, "900 K": 14}, "doping_at_that_power_factor_per_cm3": {"300 K": 3e+19, "600 K": 8e+19, "900 K": 1e+20}, "seebeck_coefficient_at_that_power_factor_microvolt_per_K": {"300 K": -133, "600 K": -135, "900 K": -139}, "gap_of_these_bands_eV": 5.19}, "structure": {"cell": {"a": 8.214, "c": 5.424}, "sites": [["Ba", "4e", 0.1648, 0.6648, 0.4899], ["Mg", "2a", 0, 0, 0], ["Si", "4e", 0.3629, 0.8629, 0.0448], ["O", "2c", 0, 0.5, 0.8616], ["O", "4e", 0.3593, 0.8593, 0.7487], ["O", "8f", 0.0778, 0.1944, 0.8226]], "relaxed_in": "r²SCAN", "starting_structure": "a calculated one from the Materials Project"}, "ground_state": {"method": "r²SCAN", "program": "dft", "energy_above_hull_meV_per_atom": 0, "magnetic_order": "none"}, "notes_on_the_results": {"notes": ["The bands have a gap of 5.19 eV, against a gap of 5.20 eV without spin–orbit coupling.", "Within 0.3 eV of their bottom, the conduction bands have minima at Γ (one valley).", "The sums count the calculated bands' states within 1.2 eV of the band edges, with BoltzTraP2's limit on the Fermi function's argument (fd._FD_XMAX) set to 60. For the second set, our script finds the mean squared velocity at each energy in bins of 0.005 meV, on up to eight randomly shifted k-meshes.", "BoltzTraP2 interpolated the bands from 202 k-points that symmetry leaves distinct, and misses further points near the edges by about 2 meV. The crystal's lattice planes lie up to 8.2 Å apart, so each k-point near a band edge was put on a line of 20 across the zone, at right angles to those planes. As a check, the sums were repeated with lines of half as many, with other random shifts. That changes the given tables of Seebeck coefficients and conductivities by 5% or less, with a coefficient's size taken as at least 86 μV/K and at most 500. Any that it changes by over 5%, or doesn't give, is null, as is an axis's coefficient wherever its conductivity is. So is any mass or power factor that rests on one, or itself changes by over 10%, or whose best doping isn't settled.", "A Seebeck coefficient is also null where the Fermi level would lie over 0.5 eV beyond the gap, which wasn't calculated."]}, "run_times": {"this_property": ["r²SCAN+SOC single point with band energies, 3 runs (24 atoms, 24 k-points): from 40 s (bands at 24 k-points) to 7.7 min (bands at 167 k-points) on 16 vCPUs, summing to 9.7 min.", "BoltzTraP2, band interpolation and Boltzmann transport, 2 runs (24 atoms, 40 bands): 44 s (202 irreducible k-points) and 44 s (97 irreducible k-points) on 4 vCPUs (Intel Xeon).", "BoltzTraP2, band interpolation and search for valleys (24 atoms, 40 bands, 41 irreducible k-points): 2 s on 4 vCPUs (AMD EPYC).", "Together these used 2.7 vCPU-hours."]}}